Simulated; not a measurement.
{"material": "amorphous Al₇₀B₂₅Zr₅ oxide", "nominal_atomic_percent": {"Al": 27.72, "B": 9.9, "O": 60.4, "Zr": 1.98}, "how_its_cells_were_made": "The learned potential PET-MAD-S 1.6 cooled 6 melts of about 101 atoms (starting temperature 3200 to 3600 K) at 89 to 99 K/ps, with its pressure corrected to DFT's, to 45% of their starting temperature, and then to 300 K in a few ps. VASP, in r²SCAN+rVV10 without spin, then relaxed each glass's atoms and volume at 0 K. Springs kept the hot anions from pairing. So fast a quench leaves more disorder than a real glass has, and the composition may really crystallise or unmix.", "cell": "Number 5 of 6. One cell's values scatter about the glass's.", "atoms_in_the_cell": {"Al": 28, "B": 10, "O": 61, "Zr": 2}, "structure": {"method": "A learned potential's quench, last relaxed in r²SCAN+rVV10 by our DFT code.", "cubic_cell_side_angstrom": 10.493, "positions_angstrom": {"Al": [[10.28, 4.46, 7.69], [8.9, 7.66, 3.88], [3.65, 2.87, 8.68], [2.79, 1.24, 4.3], [9.33, 5.54, 1.45], [10.15, 2.28, 0.87], [4.02, 4.71, 1.03], [4.88, 2.64, 3.27], [3.39, 9.23, 2.84], [0.2, 6.91, 9.91], [2.1, 7.06, 1.38], [4.88, 5.55, 9.08], [8.93, 8.91, 8.32], [7.79, 8.26, 0.53], [5.75, 10.39, 4.46], [4.5, 7.68, 5.16], [1.41, 8.32, 4.47], [5.61, 8.55, 8.21], [7.67, 3.23, 4.8], [10.06, 10.01, 5.46], [1.51, 9.13, 9.17], [1.12, 4.34, 0.09], [5.73, 3.81, 6.51], [7.11, 1.65, 1.98], [9.92, 2.04, 3.49], [6.28, 1.14, 7.33], [4.95, 7.77, 0.56], [7.32, 8.64, 6.19]], "B": [[8.14, 5.74, 5.94], [1.71, 2.85, 6.49], [7.56, 9.46, 3.06], [8.88, 2.02, 8.7], [8.12, 0.54, 9.9], [4.64, 4.92, 4.02], [6.66, 5.54, 0.94], [2.28, 8.99, 6.64], [1.98, 3.27, 2.57], [1.94, 1.4, 9.96]], "O": [[1.59, 4.32, 3.47], [4.72, 4.43, 2.69], [3.97, 9.3, 1.17], [9.96, 4.01, 0.74], [10.2, 8.81, 4.15], [6.92, 2.47, 6.2], [9.36, 3.05, 8.08], [8.9, 1.7, 2.04], [2.24, 7.86, 2.9], [0.92, 6.77, 5.13], [9.06, 6.98, 0.21], [8.55, 9.68, 9.91], [5.44, 10.35, 8.56], [6.18, 9.06, 0.21], [4.8, 8.96, 3.91], [3.35, 1.55, 9.89], [9.47, 6.17, 3.14], [7.83, 1.12, 8.42], [0.88, 3.97, 6.36], [6.44, 10.35, 6.07], [8.11, 7.04, 5.48], [2.42, 3.95, 1.31], [1.37, 0.19, 9.87], [3.55, 4.43, 9.59], [5.55, 8.03, 6.47], [3.74, 6.5, 1.09], [7.67, 4.87, 1.44], [7.21, 4.84, 5.49], [2.92, 8.27, 5.64], [8.29, 8.74, 2.18], [3.05, 2.45, 3.05], [6.79, 0.08, 2.93], [4.58, 1.17, 4.39], [9.27, 1.5, 9.95], [5.27, 1.77, 1.61], [2.71, 9.04, 7.91], [5.44, 5.13, 7.56], [4.83, 7.33, 9.28], [0.78, 5.98, 0.99], [6.74, 2.66, 3.42], [4.5, 6.2, 4.33], [9.25, 5.38, 6.63], [1.13, 2.49, 10.19], [7.52, 8.89, 4.3], [8.92, 9.47, 6.66], [5.66, 4.93, 0.16], [7.36, 8.19, 8.07], [1.13, 9.56, 6.15], [5.08, 2.47, 7.75], [0.0, 8.23, 8.66], [9.3, 3.52, 4.23], [9.61, 0.96, 4.75], [4.78, 3.86, 4.92], [0.53, 5.29, 9.06], [2.27, 2.7, 7.7], [1.67, 7.94, 10.42], [0.79, 2.32, 2.36], [2.26, 10.19, 3.73], [7.09, 0.97, 0.25], [6.5, 6.91, 1.08], [1.82, 1.97, 5.49]], "Zr": [[0.27, 5.07, 4.61], [5.08, 0.33, 0.12]]}}, "density": {"method": "The volume that VASP's r²SCAN+rVV10 gave after the learned potential's quench.", "known_error": "It was 4% from the measured density (root mean square) in 45 oxide glasses and dense films.", "g_per_cm3": 2.91}, "thermal_conductivity": {"method": "Calculated by the harmonic theory of Allen and Feldman, in r²SCAN+rVV10 without spin, by our plane-wave PAW DFT code. That relaxed the cell's atoms again at its volume, to 0.003 eV/Å, and found its force constants by perturbation theory, at 500 eV and Γ. They were interpolated to 4×4×4 wavevectors, with the long-ranged forces of the Born charges. A mode's diffusivity sums its couplings to the others by the heat flux, and we gave that sum's delta function a Gaussian's standard deviation of 1.6 meV, which is four spacings of the lower half of the modes. The modes have Bose–Einstein statistics, and the structure is frozen at every temperature. Anharmonicity, the long free paths of sound waves, any electrons' heat and a film's interfaces are left out.", "known_error": "It usually reads low, and it failed its check on films. For about 55 bulk oxide glasses at room temperature, it gave a median 0.8 of the measured value, and 0.65 to 1.1 for eight in ten. About a quarter of those were measured as diffusivities, which we multiplied by our own heat capacities. For 19 oxide and nitride films the median was 0.8 too, but that range was 0.5 to 1.6, and it predicted the changes between one laboratory's films no better than assuming none. In–Zn and In–Ga–Zn oxides read 0.45 to 0.75, and no oxide of Hf or Zr could be checked. Other temperatures are nearly unchecked, and the cold values can be much lower still, as Si₃N₄'s was at 100 K.", "at_300_k_w_per_m_k": 1.12, "along_x_y_and_z_at_300_k_w_per_m_k": [1.08, 1.17, 1.11], "by_temperature_w_per_m_k": {"100 K": 0.456, "150 K": 0.697, "200 K": 0.882, "250 K": 1.02, "300 K": 1.12, "400 K": 1.25, "500 K": 1.33, "600 K": 1.38}}, "dielectric_response": {"method": "Perturbation theory in r²SCAN+rVV10 by our DFT code, on a shifted 2×2×2 mesh, with the ions' part from the harmonic modes at Γ. One soft mode can dominate that part in a cell.", "known_error": "These weren't themselves checked against measurements. In 356 oxide cells both constants were a median 2% above those of a method in VASP, whose static constant erred by about 25% against measured oxides. That one was 1.6 to 1.8 times too high for five of nine films with much La or Zr, and only 0.4 to 0.6 of the four highest measured constants, those of Nb₂O₅, SrTa₂O₆, LaLuO₃ and a bismuth borate.", "electronic_dielectric_constant": 2.68, "static_dielectric_constant": 6.93, "mean_born_charges_e": {"Al": 2.78, "B": 2.25, "O": -1.79, "Zr": 4.32}}, "run_times": ["r²SCAN+rVV10 relaxation, perturbation theory with a field and Allen–Feldman sums in our DFT code (101 atoms): 338 s on 16 vCPUs (AMD EPYC)."]}